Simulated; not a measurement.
{"formula": "Be2TeS", "space_group": "I-42d", "property": "dielectric response", "method": {"name": "r²SCAN perturbation theory, at 0 K", "program": "dft", "known_error": "In our tests against measurements, in r²SCAN, electronic permittivities of main-group and closed-shell compounds were typically 4% too high (65 crystals), and static ones under 20 were 4% off (85, mostly measured at room temperature)."}, "notes": ["The indices and the reflectance, at normal incidence, hold well below the gap and above the vibrations, and the polarisability is by Clausius and Mossotti's relation. A single permittivity is a mean over directions, and the single index and the reflectance follow from the mean electronic permittivity. The principal indices are listed lowest first, and the birefringence is their spread.", "Tensors have x along a and y in the plane of a and b, and a Born tensor is that of the atom at its site's listed position, with a row for each direction of the field.", "The listed frequencies are harmonic, at Γ and transverse, with each degenerate set given once. Stability away from Γ wasn't calculated.", "The static permittivity is for a cell that keeps its shape, so it leaves out any part from a piezoelectric strain.", "The values leave out spin–orbit coupling.", "The remaining notes are on the crystal's structure and ground state.", "The gap in r²SCAN is typically 20 to 30% too narrow, by our tests.", "With spin–orbit coupling a gap in r²SCAN is usually too narrow, so it needn't be nearer the real one than the gap without."], "caution": "Some of these results are doubtful; see the notes after them.", "values": {"static_permittivity": 8.05, "electronic_permittivity": 6.17, "ionic_permittivity": 1.88, "refractive_index": 2.48, "principal_refractive_indices": [2.482, 2.482, 2.489], "birefringence": 0.007, "reflectance_below_the_gap": 0.181, "electronic_polarisability_Å3_per_formula_unit": 11.0, "static_permittivity_tensor": [[8.07, 0, 0], [0, 8.07, 0], [0, 0, 8.01]], "electronic_permittivity_tensor": [[6.16, 0, 0], [0, 6.16, 0], [0, 0, 6.19]], "born_charges_e": [{"site": "Be", "mean": 1.6, "tensor": [[1.65, 0, 0], [0, 1.59, -0.09], [0, -0.01, 1.55]]}, {"site": "Te", "mean": -1.22, "tensor": [[-1.3, -0.06, 0], [0.06, -1.3, 0], [0, 0, -1.06]]}, {"site": "S", "mean": -1.98, "tensor": [[-1.95, -0.01, 0], [0.01, -1.95, 0], [0, 0, -2.04]]}], "infrared_active_frequencies_cm-1": [127, 194, 215, 267, 432, 452, 474, 501, 506], "permittivity_that_each_adds": [0.0, 0.0, 0.0, 0.0, 0.01, 0.02, 0.0, 0.6, 1.24], "other_optical_frequencies_cm-1": [147, 307, 480, 504, 512, 590], "highest_polar_longitudinal_frequency_cm-1": 578}, "structure": {"cell": {"a": 5.266, "c": 10.492}, "sites": [["Be", "8d", 0.2965, 0.25, 0.125], ["Te", "4a", 0, 0, 0], ["S", "4b", 0, 0, 0.5]], "relaxed_in": "r²SCAN", "starting_structure": "a calculated one from the Alexandria database"}, "ground_state": {"method": "r²SCAN", "program": "dft", "energy_above_hull_meV_per_atom": 72, "magnetic_order": "none"}, "notes_on_the_results": {"notes": ["The k-mesh may be coarse for the vibrations. It wasn't refined further, since a small error in their forces would change the static permittivity by under 4%.", "Of the 1.88 that the ions add to the mean permittivity, 1.24 comes from the vibration at 506 cm⁻¹ (kinetic energy 80% Be and 19% S) and 0.60 from that at 501 cm⁻¹ (80% Be and 18% S). The polar vibrations' mean frequency, weighted by what each adds and taken over inverse squares, is 504 cm⁻¹.", "The lowest optical vibration's kinetic energy is 93% Te, and the highest one's 100% Be."]}, "run_times": {"this_property": ["r²SCAN DFPT Γ-point phonons, permittivity and Born charges with their ground state (8 atoms, 5×5×5 k-mesh, further k-points of its own for the field's response): 18 s on 16 vCPUs (AMD EPYC)."]}}